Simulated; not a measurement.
{"formula": "Mg3Nb6O11", "space_group": "P-3m1", "property": "point defect", "of": {"defect": "interstitial H"}, "method": {"name": "HSE06 supercell at one k-point, with the atoms held where r²SCAN left them after a search in PBEsol, and corrected for its size", "program": "VASP 6.6.1, with our DFT code for the band gap and the permittivities, and pydefect 0.10.1 for the correction", "known_error": "Hydrogen's levels were 0.09 eV from measured ones on average in eight semiconductors."}, "notes": ["Charges from +1 to −1 were calculated, in a supercell of 60 atoms whose images lie 9.6 Å apart. There, at one mean-value k-point, away from Γ, VASP relaxed 13 defect structures with PBEsol, and then, with r²SCAN, the best at each charge that the defect held. A relaxation stops, often at its first step in the second functional, once it is predicted to gain under 4 meV more in the first or 8 meV in the second, and that gain is counted. One that runs out of steps may have up to 50 meV left. The size correction (after Kumagai and Oba) uses a static permittivity of 10.3 to 14.3 by axis.", "Only its likeliest places were calculated, so a lower one may have been missed. Only the nearest neighbours are listed, so longer bonds may be left out."], "caution": "Some of these results are doubtful; see the notes after them.", "structure": {"cell": {"a": 6.049, "c": 7.467}, "sites": [["Mg", "1a", 0, 0, 0], ["Mg", "2d", "1/3", "2/3", 0.0765], ["Nb", "6i", 0.1544, 0.8456, 0.653], ["O", "2d", "1/3", "2/3", 0.8123], ["O", "3f", 0.5, 0, 0.5], ["O", "6i", 0.1559, 0.8441, 0.1733]], "relaxed_in": "r²SCAN", "starting_structure": "a measured one from the Crystallography Open Database"}, "values": {"host_band_gap_eV": 1.23, "stable_charges": null, "transition_levels": [{"charges": "+1/0", "above_valence_band_eV": null, "below_conduction_band_eV": null}, {"charges": "0/-1", "above_valence_band_eV": null, "below_conduction_band_eV": null}]}, "ground_state": {"method": "r²SCAN", "program": "our DFT code", "energy_above_hull_meV_per_atom": 0, "magnetic_order": "none"}, "notes_on_the_results": {"notes": ["VASP then ran HSE06 on three of the defect's structures and on the perfect cell, with the atoms held. Those are the states that were stable in r²SCAN or might become so, and the hybrid hasn't tested any other charge. The valence-band top is the perfect cell's highest level, moved by r²SCAN's step from its k-point to the true top, and the gap of 1.2 eV is HSE06's by our DFT code.", "A carrier is widely spread in the hybrid. In so small a cell its exchange with itself and the size correction then make its level too deep, so that isn't settled.", "As the Fermi level rises through the gap, the defect's charge seems to go from +1 to 0, then −1. (+1/0) isn't settled, and came out 0.86 eV above the valence-band top and 0.37 eV below the conduction-band bottom. (0/−1) isn't settled, and came out 1.17 eV above the valence-band top and 0.06 eV below the conduction-band bottom.", "Counting from the valence-band top, the study from r²SCAN's energies, in the same gap, has (+1/0) not settled.", "At a charge of +1, it has 6 Nb at 2.01 Å. At a charge of 0, with one unpaired electron and 70% of the atoms' spin on six Nb, it has 6 Nb at 2.00 Å. At a charge of −1, it has 6 Nb at 1.98 Å.", "At a charge of 0 and −1 a carrier has a wide orbital, which in so small a cell gains up to 0.18 eV too much by exchange with itself, so it may be bound that much less.", "Not every starting structure settled in the search for a distortion that traps an electron at a charge of +1, so a lower state at a charge of 0 may have been missed.", "The remaining notes are on the crystal's structure and ground state.", "At its size, the gap in r²SCAN is typically 20 to 40% too narrow, by our tests, and can be under half the real one."]}, "run_times": {"this_property": ["Our DFT code, r²SCAN single point (20 atoms, 36 k-points): 5 s on 4 vCPUs (Intel Xeon 6975P-C).", "Our DFT code, HSE06 single point with band energies (20 atoms, 100 k-points, bands at 2 k-points): 1.9 min on 16 vCPUs (AMD EPYC).", "Our DFT code, r²SCAN single point with band energies (20 atoms, 100 k-points, bands at 4 k-points): 6 s on 4 vCPUs (AMD EPYC).", "Our DFT code, r²SCAN DFPT Γ-point phonons, permittivity and Born charges with their ground state (20 atoms, 5×5×5 k-mesh, 5×5×5 k-mesh for the density and further k-points of its own for the field's response): 3.2 min on 4 vCPUs (Intel Xeon Platinum 8488C).", "pydefect, finite-size charge corrections, 15 runs: 2 to 3 s each on 4 vCPUs, summing to 32 s.", "Its runs, timed or not, include those on the perfect crystal, and the semilocal search for the defect's structures."]}}